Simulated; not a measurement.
{"formula": "TeF4", "space_group": "P2_12_12_1", "property": "dielectric response", "method": {"name": "r²SCAN perturbation theory for the field, and r²SCAN+rVV10 finite displacements for the vibrations, at 0 K", "program": "dft", "known_error": "In our tests against measurements, in r²SCAN, electronic permittivities of main-group and closed-shell compounds were typically 4% too high (65 crystals), and static ones under 20 were 4% off (85, mostly measured at room temperature)."}, "notes": ["The indices and the reflectance, at normal incidence, hold well below the gap and above the vibrations, and the polarisability is by Clausius and Mossotti's relation. A single permittivity is a mean over directions, and the single index and the reflectance follow from the mean electronic permittivity. The principal indices are listed lowest first, and the birefringence is their spread.", "Tensors have x along a and y in the plane of a and b, and a Born tensor is that of the atom at its site's listed position, with a row for each direction of the field. An element's sites are numbered in the structure's order.", "The listed frequencies are harmonic, at Γ and transverse, with each degenerate set given once. Stability away from Γ wasn't calculated.", "The static permittivity is for a cell that keeps its shape, so it leaves out any part from a piezoelectric strain.", "The values leave out spin–orbit coupling.", "The remaining notes are on the crystal's structure and ground state.", "The gap of a halide in r²SCAN+rVV10 is typically 25 to 35% too narrow, by our tests.", "With spin–orbit coupling a gap in r²SCAN+rVV10 is usually too narrow, so it needn't be nearer the real one than the gap without."], "caution": "The crystal's structure or ground state is in some doubt; see the notes after the results.", "structure": {"cell": {"a": 4.894, "b": 6.445, "c": 8.972}, "sites": [["Te", "4a", 0.1484, -0.0064, 0.3707], ["F", "4a", 0.1215, 0.678, 0.252], ["F", "4a", 0.0098, 0.1161, 0.9389], ["F", "4a", 0.1642, 0.974, 0.6911], ["F", "4a", 0.2112, 0.7451, 0.9259]], "relaxed_in": "r²SCAN+rVV10", "starting_structure": "a measured one from the Crystallography Open Database"}, "values": {"static_permittivity": 10.8, "electronic_permittivity": 2.7, "ionic_permittivity": 8.09, "refractive_index": 1.64, "principal_refractive_indices": [1.58, 1.642, 1.705], "birefringence": 0.126, "reflectance_below_the_gap": 0.059, "electronic_polarisability_Å3_per_formula_unit": 6.11, "static_permittivity_tensor": [[5.05, 0, 0], [0, 19.7, 0], [0, 0, 7.62]], "electronic_permittivity_tensor": [[2.5, 0, 0], [0, 2.91, 0], [0, 0, 2.7]], "born_charges_e": [{"site": "Te", "mean": 4.49, "tensor": [[4.08, -0.04, 0.35], [-0.92, 5.2, -0.02], [0.74, 0.26, 4.18]]}, {"site": "F1", "mean": -1.45, "tensor": [[-0.93, -0.82, -0.52], [-0.67, -2.2, -1.21], [-0.41, -1.1, -1.22]]}, {"site": "F2", "mean": -1.07, "tensor": [[-1.63, 0.35, 0.26], [0.74, -0.85, -0.26], [0.61, -0.3, -0.74]]}, {"site": "F3", "mean": -0.96, "tensor": [[-0.75, -0.1, -0.47], [0.05, -0.59, 0], [-0.46, -0.1, -1.54]]}, {"site": "F4", "mean": -1.0, "tensor": [[-0.77, -0.44, 0.13], [-0.54, -1.55, 0.24], [0.36, 0.62, -0.68]]}], "infrared_active_frequencies_cm-1": [59, 69, 76, 79, 90, 91, 109, 110, 113, 130, 134, 153, 164, 167, 168, 185, 191, 212, 225, 252, 255, 259, 278, 280, 293, 298, 299, 314, 321, 324, 362, 383, 402, 546, 546, 557, 597, 602, 618, 638, 663, 672], "permittivity_that_each_adds": [0.21, 0.2, 0.05, 0.35, 0.13, 0.01, 0.01, 1.2, 0.14, 0.05, 1.37, 0.0, 0.0, 1.69, 0.03, 0.07, 0.0, 0.03, 0.61, 0.45, 0.1, 0.22, 0.04, 0.08, 0.06, 0.05, 0.0, 0.01, 0.05, 0.02, 0.08, 0.18, 0.18, 0.08, 0.01, 0.12, 0.05, 0.1, 0.01, 0.03, 0.01, 0.01], "other_optical_frequencies_cm-1": [43, 61, 65, 113, 127, 148, 193, 224, 245, 264, 307, 369, 545, 596, 634], "highest_polar_longitudinal_frequency_cm-1": 681}, "ground_state": {"method": "r²SCAN+rVV10", "program": "dft", "energy_above_hull_meV_per_atom": 0, "magnetic_order": "none"}, "notes_on_the_results": {"notes": ["Of the 8.09 that the ions add to the mean permittivity, 1.69 comes from the vibration at 167 cm⁻¹ (kinetic energy 84% F and 16% Te), 1.37 from that at 134 cm⁻¹ (92% F) and 1.20 from that at 110 cm⁻¹ (72% F and 28% Te). The lowest vibration that adds 0.1 or more is at 59 cm⁻¹ (59% Te and 41% F), and adds 0.21. The polar vibrations' mean frequency, weighted by what each adds and taken over inverse squares, is 131 cm⁻¹.", "The lowest optical vibration's kinetic energy is 50% F and 50% Te, and the highest one's 86% F and 14% Te.", "The remaining notes are on the crystal's structure and ground state.", "Its volume ends 12% smaller and its cell's a ends 9% shorter than in the measured structure from which it began. The calculation leaves out thermal and zero-point expansion."]}, "run_times": {"this_property": ["r²SCAN+rVV10 finite-difference Γ-point phonons with their ground state (20 atoms, 36 k-points): 7.6 min on 16 vCPUs (AMD EPYC).", "r²SCAN DFPT permittivity and Born charges with their ground state (20 atoms, 36 k-points): 61 s on 16 vCPUs (AMD EPYC).", "Together these used 2.3 vCPU-hours."]}}